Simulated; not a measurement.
{"series": "A molecule parts over two of the surface's atoms (the etchant: HBr; the proton's relay: none; the surface: bare β-Ga₂O₃(010); the atoms to which its halves are drawn: Ga and O; the earlier steps' gas: HBr)", "what_changes": "the number of earlier steps on that atom", "about": "These values are gathered from the members' own records, and the series may have further members that aren't given here. A pair of members is compared in the methods that have both. The methods disagree on it if two put it in opposite orders, each by more than any stated margin, and it's otherwise too close to tell if one is within that margin. Signs are counted likewise. A percentage is null where the mean size is within the margin. Agreement between methods doesn't show that they're right.", "quantities": [{"quantity": "the reaction energy, in eV", "methods_and_checks": ["Plane-wave PAW DFT on slabs in VASP 6.6.1, with no zero-point terms. A learned potential proposed the structures, r²SCAN+rVV10 converged them, and any other method is a single point on those. This sort of step hasn't been checked against measurements. Where 17 saddles from the same search were set against experiments, mostly for small molecules on silicon and metals, r²SCAN+rVV10's energy from the gas was off by 0.38 eV on average (70% of their mean size), and too low in 16. These checks, and any counts of repeated searches, are from calculations in our DFT code, another code. The quickest 26 of 28 steps that were searched afresh in both codes had the same sort of outcome, though in one a search found only a part of the path. Their r²SCAN+rVV10 barriers and other energies differed by a mean 0.018 eV (under 2%), and by at most 0.05 eV but for two reaction energies (0.13 and 0.28 eV), whose searches probably found different products. The other 2 weren't compared. RPBE has no dispersion term, so can put a state that dispersion binds, as it does a large adsorbed molecule, far too high. The methods' agreement is therefore also counted without it."], "members": [{"member": "0", "note": "Its path ends as Br (on 2 Ga) + H (on 1 O). It's to the lowest product found, which is at another bond or site than the path. The path's own is -2.85 eV in r²SCAN+rVV10.", "r²SCAN+rVV10": -2.95, "HSE06-D3(BJ)": -2.97, "rev-vdW-DF2": -2.63, "RPBE": -2.05}, {"member": "1", "note": "Its own record lists a doubt. It's to the lowest product found, which is at another bond or site than the path. The lowest product also has Ga105–O117 and Ga107–Br121 formed, and O95–Ga105 parted, which its energy includes. In the lowest product H124 lies 1.9 Å under Ga105, where it may not get directly from the gas.", "r²SCAN+rVV10": -2.01, "HSE06-D3(BJ)": -2.13, "rev-vdW-DF2": -1.85, "RPBE": -1.61}, {"member": "2", "note": "Other bonds changed too, so its value isn't this step's."}], "agreement": {"margin": 0.03, "all methods but RPBE": {"on_each_member's_sign": {"agree": 2, "disagree": 0}, "on_each_pair's_order": {"agree": 1, "disagree": 0}}, "all methods": {"on_each_member's_sign": {"agree": 2, "disagree": 0}, "on_each_pair's_order": {"agree": 1, "disagree": 0}}, "HSE06-D3(BJ) against r²SCAN+rVV10": {"on_each_member's_sign": {"agree": 2, "disagree": 0}, "on_each_pair's_order": {"agree": 1, "disagree": 0}, "mean_difference": -0.07, "mean_absolute_difference_as_percent_of_the_mean_size": 2.8, "mean_absolute_difference_in_changes_between_members_as_percent_of_their_mean_size": 10.6}, "rev-vdW-DF2 against r²SCAN+rVV10": {"on_each_member's_sign": {"agree": 2, "disagree": 0}, "on_each_pair's_order": {"agree": 1, "disagree": 0}, "mean_difference": 0.24, "mean_absolute_difference_as_percent_of_the_mean_size": 9.7, "mean_absolute_difference_in_changes_between_members_as_percent_of_their_mean_size": 17.0}, "RPBE against r²SCAN+rVV10": {"on_each_member's_sign": {"agree": 2, "disagree": 0}, "on_each_pair's_order": {"agree": 1, "disagree": 0}, "mean_difference": 0.65, "mean_absolute_difference_as_percent_of_the_mean_size": 26.2, "mean_absolute_difference_in_changes_between_members_as_percent_of_their_mean_size": 53.2}}}]}